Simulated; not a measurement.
{"fragment": "cyclo[CH2CHCHCHCHCH]", "formula": "C6H7", "covered_by": "CO*, 4 in the cell, or 3.9 a nm²", "face": "Ru(0001)", "about": "Part of a network of reactions for the thermal atomic layer deposition of Ru on itself. The slab was cut from the crystal at rev-vdW-DF2's lattice (a = 2.711, c = 4.276 Å), and is 6.4 Å thick, with its lowest 50% of atoms held. In rev-vdW-DF2's tests of this slab with Cl, CO and an adatom, a finer k-mesh than the energies' moved an energy of adsorption by up to 0.01 eV (0.5%), a wider cell (where the site was the same) by 0.01 eV (0.6%), and more held layers by 0.07 eV (3.3%), where the percentages are of those energies' mean size.", "method": "Plane-wave PAW DFT in our DFT code. rev-vdW-DF2 made the structures and vibrations, from starts that learned potentials proposed, and r²SCAN+rVV10, optB88-vdW and RPBE are single points on those structures. optB88-vdW is close kin to rev-vdW-DF2, so their agreement shows little. RPBE has no dispersion, so it binds large fragments too weakly, to the slab and to each other. A star marks what is adsorbed. Energies are electronic, with no zero-point energy unless they say so. PET-MAD ran with D3 dispersion. The slab is Ru64, with its lowest 32 atoms held, in a cell of 1.02 nm² by 22.5 Å, with a dipole correction. Its k-mesh is 2×2 shifted for structures and 3×3 shifted for energies, which are extrapolated from a Gaussian smearing of 0.2 eV. Each energy had a search for lower electronic states. rev-vdW-DF2's also tested for a magnet, and the other methods have spin only where it found one. In a bond or a structure the slab's atoms are marked (s) and the layer's (l), and z is from the slab's highest atom under the layer alone. Atoms count as bonded within 1.22 times the sum of their covalent radii plus 0.1 Å, and hollows of different stacking aren't told apart. Wavenumbers are with the slab held still, so by the reduced mass the stretch of a bond to one of its atoms is too low, by up to about half where that atom is much the lighter. The layer is held still too, so the stretch of a heavy atom's bond to one of its light atoms can be several times too low. The layer's copies are spectators, and whatever the equation names is added to them. Every structure has that same count, which stay whole on the slab but are arranged anew, and its energy is taken against the layer alone, as its own search arranged it, which needn't be the lowest way. What is added can squeeze the spectators into the rest of a small cell, which can cost more than on a wide face at this coverage. Only a metal atom that is added, bare or in a complex, may bond to spectators, and not if one of its ligands is their like. Any other bond to one counts as another species, and so as another step. Whether such a layer would form, or last at a process's temperature, isn't tested here.", "the_layer_alone_in_rev-vdW-DF2": {"copies_by_their_bonds": {"C to 1 Ru": 4}}, "known_errors": ["Against 9 binding energies of H, O and small molecules on Ru, Rh and Ir, derived from measurements, the mean absolute error was 0.33 eV (29% of the mean size) in rev-vdW-DF2, 0.49 (43%) in r²SCAN+rVV10, 0.33 (29%) in optB88-vdW and 0.29 (25%) in RPBE. In rev-vdW-DF2, all of them were too strong. RPBE's error is mostly that of NH₃ and two alkanes, which it binds too weakly or not at all. In rev-vdW-DF2, 7 differences between them of over 0.2 eV (0.61 on average) were 25% off, and 100% had the right sign. So rev-vdW-DF2 missed our pass mark (0.2 eV and 25%, with differences under 50% off and 85% right in sign). Trends between faces are barely tested. No measured case had a halogen, a precursor or a large ligand, or was on Mo or a compound.", "That check is of clean faces. Among spectators only two values were checked, water's binding among O on Ru and CO's barrier to burning among O on Rh (with 0.44 of a layer, against the measured 0.5), and the mean absolute error was 0.18 eV (20% of the mean size) in rev-vdW-DF2, 0.33 (37%) in r²SCAN+rVV10, 0.18 (21%) in optB88-vdW and 0.27 (30%) in RPBE. These are too few for a pass.", "A lower arrangement may exist. A fragment that is no step's reactant has seldom had such a start.", "Of 161 random states and tops on covered faces, a search twice as long from another seed found one lower by over 0.1 eV for 29 (18%), by 1.12 eV at most, and only a higher one for 25. It found one for 1 of the 2 that had none.", "In 14 random cases with no spin in the narrower cells, VASP's r²SCAN+rVV10 gave the saddles' heights over their two ends within 0.008 eV of this program's on average (1.0% of their mean size), and 0.04 eV at worst."], "search": "The learned potential PET-MAD relaxed 72 starts, and then 32 changes to the lowest. Some were set aside, as it broke up (2 starts). Another learned potential relaxed the lowest again. DFT relaxed 4 of the proposed structures.", "reaction": "6 CH4(g) → cyclo[CH2CHCHCHCHCH]* + 8.5 H2(g)", "its_energy_eV": {"covered": {"rev-vdW-DF2": 3.82, "r²SCAN+rVV10": 4.44, "optB88-vdW": 4.01, "RPBE": 6.77, "range": "2.95 eV, 62% of their mean size (0.62 eV without RPBE)", "signs": "agree"}, "clean": {"rev-vdW-DF2": 3.92, "r²SCAN+rVV10": 4.41, "optB88-vdW": 4.05, "RPBE": 6.37}}, "rise_from_the_clean_face_eV": {"rev-vdW-DF2": -0.1, "r²SCAN+rVV10": 0.03, "optB88-vdW": -0.04, "RPBE": 0.4, "range": "0.50 eV, 351% of their mean size (0.13 eV without RPBE)", "signs": "differ, but only by RPBE's"}, "in_rev-vdW-DF2": {"bonded": "C to 1 Ru (×5)", "bonded_on_the_clean_face": "C to 1 Ru (×5)", "bonds_to_the_slab_Å": {"C1–Ru(s)": [2.16], "C3–Ru(s)": [2.43], "C5–Ru(s)": [2.18], "C10–Ru(s)": [2.18], "C12–Ru(s)": [2.42]}, "own_bonds_Å": {"C1–C3": 1.45, "C3–C5": 1.44, "C5–C7": 1.51, "C7–C10": 1.51, "C1–C12": 1.45, "C10–C12": 1.43}, "bader_charge_e": -0.23, "bader_charges_e": {"C1": -0.11, "C3": -0.12, "C5": -0.11, "C7": 0.05, "C10": -0.11, "C12": -0.12}, "work_function_eV": {"the_layer_alone": 5.94, "with_it": 5.3}, "wavenumbers_cm-1": "73 98 123 216 273 289 396 443 526 543 585 763 783 796 819 835 904 906 909 937 996 1048 1103 1106 1120 1263 1275 1341 1354 1364 1389 1416 2702 2846 2950 2951 3019 3021 3050", "to_the_nearest_spectators_Å": ["H4–C(l) 3.31", "H8–C(l) 3.44", "H8–C(l) 3.46"], "structure_Å": "C1 0.00 0.00 2.03; H2 -0.85 -0.49 2.52; C3 1.27 -0.70 2.00; H4 1.25 -1.78 2.23; C5 2.53 -0.01 2.10; H6 3.37 -0.60 2.48; C7 2.52 1.44 2.55; H8 3.44 1.96 2.20; H9 2.60 1.48 3.66; C10 1.28 2.18 2.11; H11 1.19 3.21 2.48; C12 0.04 1.45 2.00; H13 -0.89 1.98 2.23; Ru(s) -0.29 -0.19 -0.10; Ru(s) 2.45 -0.20 -0.07; Ru(s) 1.07 2.19 -0.06; C(l) 2.43 -4.85 1.88; C(l) 3.82 5.27 1.32; C(l) 6.51 0.64 1.32"}, "run_times": ["a search for a fragment's layers with the learned potential PET-MAD (104 atoms): 2,716 s on 16 vCPUs (AMD EPYC).", "anneals by molecular dynamics, and relaxations with a learned potential, and not DFT (72 atoms): 202 s on one shared H100.", "relaxations with a learned potential, and not DFT, 2 runs (72 to 85 atoms): 1 to 2 s each on one shared H100.", "rev-vdW-DF2 relaxation of a slab in our DFT code, 8 runs (72 to 85 atoms): 74 to 390 s each on 16 vCPUs (AMD EPYC, Intel Xeon).", "rev-vdW-DF2 single point on a slab in our DFT code, with a search for lower electronic states, 3 runs (72 to 85 atoms): 20 to 299 s each on 16 vCPUs (AMD EPYC, Intel Xeon).", "a search for a fragment's poses with the learned potential PET-MAD (77 atoms): 193 s on 16 vCPUs (AMD EPYC).", "a search for a fragment's poses among spectators with the learned potential PET-MAD (85 atoms): 299 s on 16 vCPUs (Intel Xeon).", "r²SCAN+rVV10 single point on a slab in our DFT code, with a search for lower electronic states, 2 runs (72 to 85 atoms): 102 to 123 s each on 16 vCPUs (AMD EPYC).", "optB88-vdW single point on a slab in our DFT code, with a search for lower electronic states, 2 runs (72 to 85 atoms): 41 to 69 s each on 16 vCPUs (AMD EPYC).", "RPBE single point on a slab in our DFT code, with a search for lower electronic states, 2 runs (72 to 85 atoms): 32 to 185 s each on 16 vCPUs (AMD EPYC, Intel Xeon).", "rev-vdW-DF2 force constants of an adsorbate by finite differences in our DFT code, 3 runs (85 atoms): 452 to 845 s each on 16 vCPUs (AMD EPYC, Intel Xeon)."]}